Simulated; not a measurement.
{"formula": "NaLiB2N2H10", "space_group": "P-1", "property": "orbital make-up of the electronic states", "method": {"name": "r²SCAN, with Löwdin's projections of the states", "program": "our DFT code", "known_error": "In our tests on 61 crystals, our DFT code and VASP agreed within 0.05 eV on a centre and 1 point on a share nine times in ten, but another choice of orbitals often changes a share by 10 to 60% of itself, and typically moves a centre by 0.1 eV, or by 0.3 for an early metal's d and 0.7 for a metal's p."}, "notes": ["Our DFT code projects the states on free atoms' orbitals, made orthogonal by Löwdin's method, and our own script averages over energy, so counts and shares are approximate.", "A shell's centre is the mean energy of the middle 80% of its filled states, over all its element's atoms, and its marks are the means around their 10% and 90% points. Its count includes its share of the bonds, so a formally empty shell has one too.", "What a shell has below the lowest energy that is counted, as in the 2s bands of N, O and F, is left out, so its count can be short.", "Energies are from the valence-band top, and states are counted down to −12 eV. A shell may have gaps between its marks, so its centre is a mean and needn't be a level. Weight in a distant band can pull a mark far out, and the centre too.", "The shares of the highest filled and the lowest empty state are means over any states that are degenerate with them. Those within 0.3 eV can differ, since a flatter band nearby can outweigh that state.", "The remaining notes are on the crystal's structure and ground state.", "The gap in r²SCAN is typically 20 to 30% too narrow, by our tests."], "caution": "Some of these results are doubtful; see the notes after them.", "values": {"filled_shells": {"B 2p": {"electrons_per_atom": 2.4, "centre_eV": -2.65, "lower_mark_eV": -4.7, "upper_mark_eV": -1.1}, "N 2p": {"electrons_per_atom": 4.3, "centre_eV": -3.79, "lower_mark_eV": -7.0, "upper_mark_eV": -0.3}, "H 1s": {"electrons_per_atom": 0.8, "centre_eV": -3.79, "lower_mark_eV": -7.4, "upper_mark_eV": -0.8}}, "shares_within_0.3_eV_of_the_valence_band_top_percent": {"N 2p": 57, "H 1s": 25, "B 2p": 11, "the rest": 7}, "shares_within_0.3_eV_of_the_conduction_band_bottom_percent": {"H 1s": 29, "B 2p": 17, "N 2p": 5, "the rest": 49}, "shares_of_the_highest_filled_state_percent": {"N 2p": 57, "H 1s": 25, "B 2p": 11, "the rest": 7}, "shares_of_the_lowest_empty_state_percent": {"H 1s": 27, "B 2p": 18, "N 2p": 4, "the rest": 52}}, "structure": {"cell": {"a": 5.056, "b": 7.147, "c": 8.777, "alpha": 102.55, "beta": 101.36, "gamma": 109.6}, "sites": [["Na", "2i", 0.1476, 0.268, 0.4813], ["Li", "2i", 0.4907, 0.061, 0.8697], ["B", "2i", -0.0366, 0.8717, 0.2478], ["B", "2i", 0.3551, 0.6894, 0.6967], ["N", "2i", 0.1078, 0.7573, 0.1429], ["N", "2i", 0.4883, 0.2214, 0.1163], ["H", "2i", 0.0452, 0.9756, 0.7941], ["H", "2i", -0.0232, 0.6825, 0.0262], ["H", "2i", 0.0974, 0.5725, 0.6704], ["H", "2i", 0.1159, 0.9365, 0.3904], ["H", "2i", 0.1325, 0.6419, 0.1868], ["H", "2i", 0.2677, 0.1704, 0.0979], ["H", "2i", 0.2911, 0.2366, 0.7577], ["H", "2i", 0.3625, 0.8316, 0.6373], ["H", "2i", 0.4738, 0.5898, 0.6231], ["H", "2i", 0.5394, 0.341, 0.0678]], "relaxed_in": "r²SCAN", "starting_structure": "a calculated one from the Open Quantum Materials Database"}, "ground_state": {"method": "r²SCAN", "program": "our DFT code", "energy_above_hull_meV_per_atom": 34, "magnetic_order": "none"}, "notes_on_the_results": {"notes": ["The rest of the states lies in shells that aren't named, such as most elements' outer s, or in no orbital, as between the atoms. At the conduction-band bottom it is so large that the named shells are a poor description. Most metals' empty p shells aren't projected on, so their neighbours' counts and shares take in part of that weight.", "The remaining notes are on the crystal's structure and ground state.", "Learned potentials relaxed some other structures of this formula and put them higher, and DFT didn't calculate them, so one may still be lower."]}, "run_times": {"this_property": ["Our DFT code, r²SCAN single point with density of states (32 atoms, 72 k-points, 756-point k-mesh for the density of states): 55 s on 16 vCPUs (AMD EPYC)."]}}